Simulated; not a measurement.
{"formula": "PtInSi", "space_group": "P4/nmm", "property": "relaxed structure and formation energy", "method": {"name": "r²SCAN", "program": "dft", "known_error": "On alloys and other crystals with few anions or none in our tests, it missed measured formation enthalpies by 0.05 eV per atom and volumes by 1.5% on average. Its competing phases and elements may have used one too. Put on one zero, their energies agreed within 0.13 meV per atom in nine of ten, but about one magnetic run in fifty ended in another state."}, "notes": ["A learned potential took the relaxation's first steps, and DFT finished it. No distortion of lower symmetry was looked for, except any that an order of spins or orbitals brings, so the crystal may be unstable against one.", "The values with spin–orbit coupling rest on a further run, with no atom moved. All the others leave it out.", "The hull is built from a list of measured and predicted phases of these elements, in the same method. Most of those were relaxed by a learned potential and then loosely by DFT, which in a few left the potential's cell as it was.", "In our tests the cohesive energies of 22 transition metals missed by 0.4 eV per atom on average, and a compound carries its elements' errors in proportion.", "The states at the Fermi level are averaged over about 0.1 eV.", "The formation energy is relative to fcc Pt, tetragonal In and diamond Si.", "Our list of phases has no other structure of this formula, so none was compared."], "structure": {"origin_choice": 2, "cell": {"a": 4.272, "c": 6.12}, "sites": [["Pt", "2c", 0.25, 0.25, 0.3029], ["In", "2a", 0.75, 0.25, 0], ["Si", "2b", 0.75, 0.25, 0.5]], "relaxed_in": "r²SCAN", "before_relaxation": {"source": "a guess, made by putting other elements into another crystal's structure, and relaxing or resizing it with learned potentials", "space_group": "P4/nmm", "origin_choice": 2, "cell": {"a": 4.318, "c": 6.013}, "sites": [["Pt", "2c", 0.25, 0.25, 0.3011], ["In", "2a", 0.75, 0.25, 0], ["Si", "2b", 0.75, 0.25, 0.5]]}}, "values": {"formation_energy_eV_per_atom": -0.533, "energy_above_hull_meV_per_atom": 0, "cohesive_energy_eV_per_atom": 4.78, "band_gap_eV": 0.0, "states_at_fermi_level_per_eV_per_atom": 0.3, "unenhanced_sommerfeld_coefficient_mJ_per_K2_per_mol_of_atoms": 0.7, "density_g_per_cm3": 10.05, "volume_Å3_per_atom": 18.62, "magnetic_order": "none", "formation_energy_with_spin_orbit_eV_per_atom": -0.53, "band_gap_with_spin_orbit_eV": 0.0, "states_at_fermi_level_with_spin_orbit_per_eV_per_atom": 0.3, "dimensions_of_bonding": 3, "is_polar": false, "nearest_neighbours_Å": {"Pt–Si": 2.45, "Pt–In": 2.83}, "neighbours": {"Pt": "4 Si at 2.45 Å and 4 In at 2.83 Å", "In": "4 Pt at 2.83 Å, 4 In at 3.02 Å and 2 Si at 3.06 Å", "Si": "4 Pt at 2.45 Å, 4 Si at 3.02 Å and 2 In at 3.06 Å"}, "shortest_distances_of_other_pairs_Å": {"Pt–Pt": 3.87}, "lowest_mixture_of_other_formulas": [{"formula": "PtIn2", "space_group": "Fm-3m", "share_of_atoms": 0.5, "formation_energy_eV_per_atom": -0.608, "structure_is_from": "the Materials Project"}, {"formula": "PtSi", "space_group": "Pnma", "share_of_atoms": 0.333, "formation_energy_eV_per_atom": -0.69, "structure_is_from": "the Materials Project"}, {"formula": "Si", "share_of_atoms": 0.167}], "energy_above_that_mixture_meV_per_atom": 0}, "notes_on_the_results": {"notes": ["The relaxed crystal is itself among the listed phases, one built by analogy with a form of PtGaSi.", "No lower state came from starting with parallel spins."]}, "run_times": {"relaxation_and_ground_state": ["The learned potential PET-MAD, first guess at the structure, which DFT may not use (6 atoms): 14 s on 4 vCPUs (AMD EPYC).", "r²SCAN single point, 5 runs (6 atoms): from 6 s (256 k-points, light settings) to 10 s (768 k-points) on 4 vCPUs (AMD EPYC), summing to 44 s.", "r²SCAN relaxation (6 atoms, 360 k-points, 5 steps): 11 s on 4 vCPUs (AMD EPYC).", "r²SCAN single point with band energies (6 atoms, 392 k-points, bands at 193 k-points): 13 s on 4 vCPUs (AMD EPYC).", "r²SCAN single point with density of states (6 atoms, 245 k-points, 1,960-point k-mesh for the density of states): 10 s on 4 vCPUs (AMD EPYC).", "r²SCAN+SOC single point with density of states (6 atoms, 245 k-points, 1,960-point k-mesh for the density of states): 15 s on 16 vCPUs (AMD EPYC).", "Together these used 10 vCPU-minutes."]}}